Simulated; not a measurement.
{"formula": "Ta2MoFe", "space_group": "P4/mmm", "property": "relaxed structure and formation energy", "method": {"name": "r²SCAN", "program": "dft", "known_error": "On magnetic metals in our tests, it missed measured formation enthalpies by 0.08 eV per atom and volumes by 2% on average. Its competing phases and elements may have used any of our builds. Put on one zero, their energies agreed within 0.13 meV per atom in nine of ten, but about one magnetic run in fifty ended in another state."}, "notes": ["A learned potential took the relaxation's first steps, and DFT finished it. No distortion of lower symmetry was looked for, except any that an order of spins or orbitals brings, so the crystal may be unstable against one.", "The values with spin–orbit coupling rest on a further run, with no atom moved and the spins started along c. All the others leave it out.", "The hull is built from a list of measured and predicted phases of these elements, in the same method. Most of those were relaxed by a learned potential and then loosely by DFT, which in a few left the potential's cell as it was.", "In our tests the cohesive energies of 22 transition metals missed by 0.4 eV per atom on average, and a compound carries its elements' errors in proportion.", "The states at the Fermi level are averaged over about 0.1 eV.", "The formation energy is relative to bcc Ta, bcc Mo and ferromagnetic bcc Fe.", "r²SCAN puts the magnetic metals Cr, Fe and Co too low in energy beside many of their compounds, so one that has been made can seem unstable, most of all where that element is among its competing phases. In our tests, the formation energies of CoSb, Co₂P, Zr₂Co, HfCo₂, FeGe, FeSi and Cr₃Si lay about 0.1 to 0.2 eV per atom above measured ones, but those of Pt's alloys with Cr or Fe (CrPt₃, FePt, FePt₃ and Fe₃Pt) lay about as far below.", "r²SCAN can give a metal moments that are too large, or that the real one lacks, and can choose the wrong order."], "values": {"formation_energy_eV_per_atom": -0.091, "energy_above_hull_meV_per_atom": 55, "cohesive_energy_eV_per_atom": 6.64, "band_gap_eV": 0.0, "states_at_fermi_level_per_eV_per_atom": 0.64, "unenhanced_sommerfeld_coefficient_mJ_per_K2_per_mol_of_atoms": 1.5, "density_g_per_cm3": 13.75, "volume_Å3_per_atom": 15.51, "magnetic_order": "antiferromagnetic", "kind_of_order_is_decided_in_this_method": true, "net_moment_μB_per_formula_unit": 0.0, "formation_energy_with_spin_orbit_eV_per_atom": -0.1, "band_gap_with_spin_orbit_eV": 0.0, "states_at_fermi_level_with_spin_orbit_per_eV_per_atom": 0.64, "dimensions_of_bonding": 3, "is_polar": false, "nearest_neighbours_Å": {"Ta–Fe": 2.72, "Ta–Mo": 2.72}, "neighbours": {"Ta": "4 Mo at 2.72 Å, 4 Fe at 2.72 Å and 6 Ta (4 at 3.13 and 2 at 3.16 Å)", "Mo": "8 Ta at 2.72 Å, 4 Fe at 3.13 Å and 2 Mo at 3.16 Å", "Fe": "8 Ta at 2.72 Å, 4 Mo at 3.13 Å and 2 Fe at 3.16 Å"}, "lowest_mixture_of_other_formulas": [{"formula": "Ta6Fe7", "space_group": "R-3m", "share_of_atoms": 0.464, "formation_energy_eV_per_atom": -0.094, "structure_is_from": "the Materials Project"}, {"formula": "TaMo", "space_group": "Pm-3m", "share_of_atoms": 0.357, "formation_energy_eV_per_atom": -0.199, "structure_is_from": "OQMD"}, {"formula": "Ta3Mo2", "space_group": "R-3m", "share_of_atoms": 0.179, "formation_energy_eV_per_atom": -0.177, "structure_is_from": "Alexandria"}], "energy_above_that_mixture_meV_per_atom": 55}, "structure": {"cell": {"a": 4.429, "c": 3.163}, "sites": [["Ta", "2e", 0, 0.5, 0.5], ["Mo", "1a", 0, 0, 0], ["Fe", "1c", 0.5, 0.5, 0]], "relaxed_in": "r²SCAN", "before_relaxation": {"source": "a calculated one from the Alexandria database", "space_group": "P4/mmm", "cell": {"a": 4.444, "c": 3.17}, "sites": [["Ta", "2e", 0, 0.5, 0.5], ["Mo", "1a", 0, 0, 0], ["Fe", "1c", 0.5, 0.5, 0]]}}, "notes_on_the_results": {"notes": ["Another structure of this formula, one from the Materials Project in space group Fm-3m, lies 1 meV per atom above the crystal, which counts as a tie, and has nearly the same volume."]}, "run_times": {"relaxation_and_ground_state": ["The learned potential PET-OMat, first guess at the structure, which DFT may not use (4 atoms): 10 s on 4 vCPUs (Intel Xeon).", "r²SCAN single point, 16 runs: from 6 s (4 atoms, 686 k-points, light settings) to 73 s (8 atoms, 384 k-points, spin-polarised, light settings) on 4 vCPUs (Intel Xeon), summing to 4.9 min.", "r²SCAN single point, 5 runs (spin-polarised): from 9 s (16 atoms, 200 k-points, light settings) to 43 s (8 atoms, 1,664 k-points) on 16 vCPUs (Intel Xeon), summing to 2.4 min.", "r²SCAN relaxation (4 atoms, 588 k-points, spin-polarised, 5 steps): 16 s on 4 vCPUs (Intel Xeon).", "r²SCAN relaxation, 3 runs (spin-polarised, 5 steps): from 6 s (8 atoms, 7×7×7 k-mesh) to 21 s (4 atoms, 3,328 k-points) on 16 vCPUs, summing to 44 s.", "r²SCAN single point, 2 runs (4 atoms, spin-polarised, light settings): 16 s (588 k-points) and 26 s (576 k-points) on 4 vCPUs (Intel Xeon).", "r²SCAN single point with band energies (8 atoms, 1,664 k-points, bands at 188 k-points, spin-polarised): 26 s on 16 vCPUs (Intel Xeon).", "r²SCAN single point with density of states (8 atoms, 225 k-points, 1,800-point k-mesh for the density of states, spin-polarised): 17 s on 16 vCPUs (Intel Xeon).", "r²SCAN+SOC single point with density of states (8 atoms, 225 k-points, 1,800-point k-mesh for the density of states): 56 s on 16 vCPUs (Intel Xeon).", "Together these used 1.7 vCPU-hours."]}}